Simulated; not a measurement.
{"formula": "MgCo2", "space_group": "P6_3/mmc", "property": "plasma frequency and Fermi velocity", "method": {"name": "r²SCAN", "program": "The DFT code and BoltzTraP2 26.3.1", "known_error": "In our tests on 28 metals, its plasma frequencies missed the measured ones by 13% in the median and were mostly too high, most of all in the magnets Fe and FeSn, at 1.7 and 2.6 times the measured."}, "notes": ["BoltzTraP2 interpolated the bands from 675 irreducible k-points. The sums over the Fermi surface are at 300 K, without spin–orbit coupling. The plasma frequency is Drude's, unscreened. All electrons are taken to have one mean free path λ, which isn't calculated. Correlations that make electrons heavier are left out.", "These are the figures of the magnetic order that is given, and can change much with that order.", "The remaining notes are on the crystal's structure and ground state.", "r²SCAN puts the magnetic metals Cr, Fe and Co too low in energy beside many of their compounds, so one that has been made can seem unstable, most of all where that element is among its competing phases.", "r²SCAN can give a metal moments that are too large, or that the real one lacks, and can choose the wrong order."], "structure": {"cell": {"a": 4.82, "c": 7.868}, "sites": [["Mg", "4f", "1/3", "2/3", 0.0621], ["Co", "2a", 0, 0, 0], ["Co", "6h", 0.8305, 0.661, 0.25]], "relaxed_in": "r²SCAN", "starting_structure": "a calculated one from the Materials Project"}, "values": {"plasma_frequency_eV": 5.93, "rms_fermi_velocity_1e5_m_per_s": 4.75, "resistivity_times_mean_free_path_1e-16_ohm_m2": 8.41, "lowest_plasma_frequency_eV": 5.74, "highest_plasma_frequency_eV": 6.02, "resistivity_times_mean_free_path_along_best_axis_1e-16_ohm_m2": 8.15, "resistivity_times_mean_free_path_along_worst_axis_1e-16_ohm_m2": 8.97, "spin_polarisation_of_current_percent": 52}, "ground_state": {"method": "r²SCAN", "program": "dft", "energy_above_hull_meV_per_atom": 24, "magnetic_order": "ferromagnetic"}, "notes_on_the_results": {"notes": ["The plasma frequency is 6.02 eV in the ab plane and 5.74 along c, with a root mean square of 5.93.", "The resistivity times λ is 8.15 × 10⁻¹⁶ Ω m² in the ab plane and 8.97 along c, with a harmonic mean of 8.41.", "The mean plasma frequency is 5.16 eV for the majority spin and 2.91 eV for the minority spin, which add in squares. In these sums the two spins have 0.15 and 0.63 states per eV and atom, with root-mean-square velocities of 9.33 and 2.60 × 10⁵ m/s. With one relaxation time, the current's spin polarisation is 52%, in favour of the majority spin.", "The remaining notes are on the crystal's structure and ground state.", "Another structure of this formula, in space group P6_3/mmc too but with its atoms arranged differently, lies 5 meV per atom below the crystal."]}, "run_times": {"this_property": ["r²SCAN single point with band energies, 8 runs (12 atoms, 700 k-points, spin-polarised): from 13 s (bands at 56 k-points) to 36 s (bands at 320 k-points) on 16 vCPUs (AMD EPYC), summing to 3.5 min.", "BoltzTraP2, band interpolation and Boltzmann transport, 4 runs (12 atoms, 20 bands): from 33 s (56 irreducible k-points) to 41 s (675 irreducible k-points) on 4 vCPUs (AMD EPYC), summing to 2.5 min.", "Together these used 66 vCPU-minutes."]}}